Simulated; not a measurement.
{"material": "amorphous La₀.₉Hf₀.₁O₁.₁₃N₀.₂₈ on 4H-SiC", "family": "amorphous insulators on GaN and silicon carbide", "design": {"channel": "4H-SiC", "host": "La", "guest": "Hf", "share": 0.1, "nitrogen": 0.2}, "what": "one periodic stack of amorphous La₀.₉Hf₀.₁O₁.₁₃N₀.₂₈ and 4H-SiC(0001), with two interfaces", "formula": "Hf4La33C120H24N13O50Si120", "method": "Quenched from the melt with the learned potential PET-MAD, and partly relaxed in r²SCAN with the channel's inner planes held. The barriers use this stack's line-up, HSE06 edges for the channel, and dielectric-dependent PBE0 edges for the vibrating glass. The channel is two mirrored halves, whose backs are capped with hydrogen and face each other across a gap.", "check_against_measurements": {"summary": "Barriers for holes were compared with 18 photoemission values from three groups, mostly of simple oxides on GaN. A change of insulator within one group's values was 0.63 eV off, against 1.03 eV for predicting no change, but among the metal oxides alone it was hardly better than predicting no change. Barriers for electrons failed the same check (1.6 eV off, no better than no change), and oxynitrides, the interface's own dipole and the other properties are unchecked.", "properties": {"barrier for holes": {"bar": "missed, with an error in a change of 0.63 eV, where 0.5 was allowed and predicting no change gives 1.03", "least_change_taken_as_resolved": "0.65 eV"}}, "failed": {"barrier for electrons": "an error in a change of 1.63 eV, against a bar of 0.50 and 1.60 for predicting no change"}}, "known_limit": "Against 12 measured cases on GaN and SiC, ten of this method's conduction edges were within about 0.8 eV, as often high as low. MgO's was about 3 eV too low, and that of an oxide of Al and Ti 1.5 eV too high. So a change in the barrier for electrons between insulators was no better than predicting none.", "caveats": ["By our own rule, a cell is partly crystallised if its cations' strongest Bragg peak is over half a perfect crystal's. Glassy ones have 0.15 to 0.4 of it, and some lie between.", "The hybrid's gaps of these glasses can miss those of real films by about 2 eV either way. Silica's is 9.9 eV against a measured 8.9 (Afanas'ev and Stesmans, 2000), and MgO's barriers on GaN are 2.3 eV for holes and 0.1 for electrons, against a measured 1.2 and 2.8 (Supardan and colleagues, 2019)."], "quench_ps": 14.1, "partly_crystallised": false, "strongest_bragg_peak_of_the_cations": 0.342, "barriers_ev": {"electrons": 0.318, "holes": 0.132}, "r2scan_gap_at_one_k_point_ev": 1.332, "largest_force_left_ev_angstrom": 0.284, "structure_from_learned_potential": {"lattice_angstrom": [[9.228, 5.328, 0.0], [-9.228, 5.328, 0.0], [0.0, 0.0, 47.117]], "sites_fractional": [["Si", 0.9992, 0.5024, 0.5815], ["Si", 0.1591, 0.8322, 0.5818], ["Si", 0.0013, 0.0042, 0.5832], ["Si", 0.174, 0.3413, 0.5834], ["Si", 0.3348, 0.6744, 0.583], ["Si", 0.3388, 0.1675, 0.5831], ["Si", 0.5023, 0.5059, 0.581], ["Si", 0.6679, 0.8364, 0.5834], ["Si", 0.5059, 0.0034, 0.5829], ["Si", 0.67, 0.3354, 0.5772], ["Si", 0.8282, 0.663, 0.5805], ["Si", 0.8418, 0.176, 0.5825], ["C", 0.1664, 0.6693, 0.5686], ["C", 0.3345, 0.9994, 0.5695], ["C", 0.1712, 0.1701, 0.5698], ["C", 0.3363, 0.5071, 0.5686], ["C", 0.5026, 0.8371, 0.5688], ["C", 0.5006, 0.3358, 0.5681], ["C", 0.6669, 0.6707, 0.5677], ["C", 0.8351, 0.0045, 0.5695], ["C", 0.6704, 0.1677, 0.5682], ["C", 0.8354, 0.502, 0.5665], ["C", 0.9956, 0.8347, 0.5683], ["C", 0.0056, 0.3384, 0.5682], ["Si", 0.1668, 0.667, 0.5285], ["Si", 0.3334, 0.9996, 0.5289], ["Si", 0.1674, 0.1672, 0.5291], ["Si", 0.3335, 0.5014, 0.5286], ["Si", 0.5004, 0.8338, 0.5287], ["Si", 0.4998, 0.3335, 0.5279], ["Si", 0.6665, 0.6679, 0.5281], ["Si", 0.8336, 0.0007, 0.529], ["Si", 0.6673, 0.1664, 0.528], ["Si", 0.8338, 0.5002, 0.5272], ["Si", 0.9991, 0.8339, 0.5284], ["Si", 0.0013, 0.3341, 0.5285], ["C", 0.1667, 0.5, 0.5149], ["C", 0.3333, 0.8333, 0.5149], ["C", 0.1667, 1.0, 0.5149], ["C", 0.3333, 0.3333, 0.5149], ["C", 0.5, 0.6667, 0.5149], ["C", 0.5, 0.1667, 0.5149], ["C", 0.6667, 0.5, 0.5149], ["C", 0.8333, 0.8333, 0.5149], ["C", 0.6667, 1.0, 0.5149], ["C", 0.8333, 0.3333, 0.5149], ["C", 0.0, 0.6667, 0.5149], ["C", 0.0, 0.1667, 0.5149], ["Si", 0.1667, 0.5, 0.4747], ["Si", 0.3333, 0.8333, 0.4747], ["Si", 0.1667, 1.0, 0.4747], ["Si", 0.3333, 0.3333, 0.4747], ["Si", 0.5, 0.6667, 0.4747], ["Si", 0.5, 0.1667, 0.4747], ["Si", 0.6667, 0.5, 0.4747], ["Si", 0.8333, 0.8333, 0.4747], ["Si", 0.6667, 1.0, 0.4747], ["Si", 0.8333, 0.3333, 0.4747], ["Si", 0.0, 0.6667, 0.4747], ["Si", 0.0, 0.1667, 0.4747], ["C", 0.1667, 0.6667, 0.4614], ["C", 0.3333, 0.0, 0.4614], ["C", 0.1667, 0.1667, 0.4614], ["C", 0.3333, 0.5, 0.4614], ["C", 0.5, 0.8333, 0.4614], ["C", 0.5, 0.3333, 0.4614], ["C", 0.6667, 0.6667, 0.4614], ["C", 0.8333, 0.0, 0.4614], ["C", 0.6667, 0.1667, 0.4614], ["C", 0.8333, 0.5, 0.4614], ["C", 0.0, 0.8333, 0.4614], ["C", 0.0, 0.3333, 0.4614], ["Si", 0.1667, 0.6667, 0.4213], ["Si", 0.3333, 0.0, 0.4213], ["Si", 0.1667, 0.1667, 0.4213], ["Si", 0.3333, 0.5, 0.4213], ["Si", 0.5, 0.8333, 0.4213], ["Si", 0.5, 0.3333, 0.4213], ["Si", 0.6667, 0.6667, 0.4213], ["Si", 0.8333, 0.0, 0.4213], ["Si", 0.6667, 0.1667, 0.4213], ["Si", 0.8333, 0.5, 0.4213], ["Si", 0.0, 0.8333, 0.4213], ["Si", 0.0, 0.3333, 0.4213], ["C", 1.0, 0.5, 0.4081], ["C", 0.1667, 0.8333, 0.4081], ["C", 0.0, 0.0, 0.4081], ["C", 0.1667, 0.3333, 0.4081], ["C", 0.3333, 0.6667, 0.4081], ["C", 0.3333, 0.1667, 0.4081], ["C", 0.5, 0.5, 0.4081], ["C", 0.6667, 0.8333, 0.4081], ["C", 0.5, 1.0, 0.4081], ["C", 0.6667, 0.3333, 0.4081], ["C", 0.8333, 0.6667, 0.4081], ["C", 0.8333, 0.1667, 0.4081], ["Si", 1.0, 0.5, 0.3679], ["Si", 0.1667, 0.8333, 0.3679], ["Si", 0.0, 0.0, 0.3679], ["Si", 0.1667, 0.3333, 0.3679], ["Si", 0.3333, 0.6667, 0.3679], ["Si", 0.3333, 0.1667, 0.3679], ["Si", 0.5, 0.5, 0.3679], ["Si", 0.6667, 0.8333, 0.3679], ["Si", 0.5, 1.0, 0.3679], ["Si", 0.6667, 0.3333, 0.3679], ["Si", 0.8333, 0.6667, 0.3679], ["Si", 0.8333, 0.1667, 0.3679], ["C", 0.1667, 0.6667, 0.3545], ["C", 0.3333, 0.0, 0.3545], ["C", 0.1667, 0.1667, 0.3545], ["C", 0.3333, 0.5, 0.3545], ["C", 0.5, 0.8333, 0.3545], ["C", 0.5, 0.3333, 0.3545], ["C", 0.6667, 0.6667, 0.3545], ["C", 0.8333, 0.0, 0.3545], ["C", 0.6667, 0.1667, 0.3545], ["C", 0.8333, 0.5, 0.3545], ["C", 0.0, 0.8333, 0.3545], ["C", 0.0, 0.3333, 0.3545], ["H", 0.1667, 0.6667, 0.3318], ["H", 0.3333, 0.0, 0.3318], ["H", 0.1667, 0.1667, 0.3318], ["H", 0.3333, 0.5, 0.3318], ["H", 0.5, 0.8333, 0.3318], ["H", 0.5, 0.3333, 0.3318], ["H", 0.6667, 0.6667, 0.3318], ["H", 0.8333, 0.0, 0.3318], ["H", 0.6667, 0.1667, 0.3318], ["H", 0.8333, 0.5, 0.3318], ["H", 0.0, 0.8333, 0.3318], ["H", 0.0, 0.3333, 0.3318], ["Si", 0.9991, 0.4945, 0.9974], ["Si", 0.1689, 0.8322, 0.998], ["Si", 0.9992, 0.0011, 0.0001], ["Si", 0.1633, 0.3291, 0.0005], ["Si", 0.3381, 0.6651, 0.9998], ["Si", 0.3348, 0.1671, 0.0002], ["Si", 0.5012, 0.499, 0.9983], ["Si", 0.6681, 0.8328, 0.0029], ["Si", 0.4995, 0.997, 0.9995], ["Si", 0.6662, 0.3319, 0.0003], ["Si", 0.835, 0.6701, 0.9997], ["Si", 0.8275, 0.1584, 0.0015], ["C", 0.167, 0.6635, 0.0117], ["C", 0.3335, 0.9983, 0.0127], ["C", 0.1671, 0.1653, 0.0137], ["C", 0.3336, 0.4969, 0.0129], ["C", 0.5, 0.833, 0.014], ["C", 0.5011, 0.334, 0.0134], ["C", 0.6663, 0.6639, 0.0133], ["C", 0.8343, 0.9979, 0.0152], ["C", 0.6636, 0.1644, 0.0137], ["C", 0.8349, 0.5007, 0.0123], ["C", 0.0025, 0.8342, 0.0126], ["C", 0.9965, 0.3295, 0.0132], ["Si", 0.1664, 0.6659, 0.0525], ["Si", 0.3332, 0.9994, 0.053], ["Si", 0.1667, 0.1664, 0.0535], ["Si", 0.3335, 0.4993, 0.0531], ["Si", 0.5002, 0.8335, 0.0538], ["Si", 0.5002, 0.3338, 0.0533], ["Si", 0.6665, 0.6661, 0.0535], ["Si", 0.8334, 0.9994, 0.0543], ["Si", 0.6657, 0.1663, 0.0536], ["Si", 0.834, 0.5003, 0.0529], ["Si", 0.0008, 0.8335, 0.053], ["Si", 0.9995, 0.3333, 0.0532], ["C", 0.1667, 0.5, 0.0667], ["C", 0.3333, 0.8333, 0.0667], ["C", 0.1667, 1.0, 0.0667], ["C", 0.3333, 0.3333, 0.0667], ["C", 0.5, 0.6667, 0.0667], ["C", 0.5, 0.1667, 0.0667], ["C", 0.6667, 0.5, 0.0667], ["C", 0.8333, 0.8333, 0.0667], ["C", 0.6667, 1.0, 0.0667], ["C", 0.8333, 0.3333, 0.0667], ["C", 0.0, 0.6667, 0.0667], ["C", 0.0, 0.1667, 0.0667], ["Si", 0.1667, 0.5, 0.1069], ["Si", 0.3333, 0.8333, 0.1069], ["Si", 0.1667, 1.0, 0.1069], ["Si", 0.3333, 0.3333, 0.1069], ["Si", 0.5, 0.6667, 0.1069], ["Si", 0.5, 0.1667, 0.1069], ["Si", 0.6667, 0.5, 0.1069], ["Si", 0.8333, 0.8333, 0.1069], ["Si", 0.6667, 1.0, 0.1069], ["Si", 0.8333, 0.3333, 0.1069], ["Si", 0.0, 0.6667, 0.1069], ["Si", 0.0, 0.1667, 0.1069], ["C", 0.1667, 0.6667, 0.1203], ["C", 0.3333, 0.0, 0.1203], ["C", 0.1667, 0.1667, 0.1203], ["C", 0.3333, 0.5, 0.1203], ["C", 0.5, 0.8333, 0.1203], ["C", 0.5, 0.3333, 0.1203], ["C", 0.6667, 0.6667, 0.1203], ["C", 0.8333, 0.0, 0.1203], ["C", 0.6667, 0.1667, 0.1203], ["C", 0.8333, 0.5, 0.1203], ["C", 0.0, 0.8333, 0.1203], ["C", 0.0, 0.3333, 0.1203], ["Si", 0.1667, 0.6667, 0.1603], ["Si", 0.3333, 0.0, 0.1603], ["Si", 0.1667, 0.1667, 0.1603], ["Si", 0.3333, 0.5, 0.1603], ["Si", 0.5, 0.8333, 0.1603], ["Si", 0.5, 0.3333, 0.1603], ["Si", 0.6667, 0.6667, 0.1603], ["Si", 0.8333, 0.0, 0.1603], ["Si", 0.6667, 0.1667, 0.1603], ["Si", 0.8333, 0.5, 0.1603], ["Si", 0.0, 0.8333, 0.1603], ["Si", 0.0, 0.3333, 0.1603], ["C", 1.0, 0.5, 0.1736], ["C", 0.1667, 0.8333, 0.1736], ["C", 0.0, 0.0, 0.1736], ["C", 0.1667, 0.3333, 0.1736], ["C", 0.3333, 0.6667, 0.1736], ["C", 0.3333, 0.1667, 0.1736], ["C", 0.5, 0.5, 0.1736], ["C", 0.6667, 0.8333, 0.1736], ["C", 0.5, 1.0, 0.1736], ["C", 0.6667, 0.3333, 0.1736], ["C", 0.8333, 0.6667, 0.1736], ["C", 0.8333, 0.1667, 0.1736], ["Si", 1.0, 0.5, 0.2138], ["Si", 0.1667, 0.8333, 0.2138], ["Si", 0.0, 0.0, 0.2138], ["Si", 0.1667, 0.3333, 0.2138], ["Si", 0.3333, 0.6667, 0.2138], ["Si", 0.3333, 0.1667, 0.2138], ["Si", 0.5, 0.5, 0.2138], ["Si", 0.6667, 0.8333, 0.2138], ["Si", 0.5, 1.0, 0.2138], ["Si", 0.6667, 0.3333, 0.2138], ["Si", 0.8333, 0.6667, 0.2138], ["Si", 0.8333, 0.1667, 0.2138], ["C", 0.1667, 0.6667, 0.2271], ["C", 0.3333, 0.0, 0.2271], ["C", 0.1667, 0.1667, 0.2271], ["C", 0.3333, 0.5, 0.2271], ["C", 0.5, 0.8333, 0.2271], ["C", 0.5, 0.3333, 0.2271], ["C", 0.6667, 0.6667, 0.2271], ["C", 0.8333, 0.0, 0.2271], ["C", 0.6667, 0.1667, 0.2271], ["C", 0.8333, 0.5, 0.2271], ["C", 0.0, 0.8333, 0.2271], ["C", 0.0, 0.3333, 0.2271], ["H", 0.1667, 0.6667, 0.2498], ["H", 0.3333, 0.0, 0.2498], ["H", 0.1667, 0.1667, 0.2498], ["H", 0.3333, 0.5, 0.2498], ["H", 0.5, 0.8333, 0.2498], ["H", 0.5, 0.3333, 0.2498], ["H", 0.6667, 0.6667, 0.2498], ["H", 0.8333, 0.0, 0.2498], ["H", 0.6667, 0.1667, 0.2498], ["H", 0.8333, 0.5, 0.2498], ["H", 0.0, 0.8333, 0.2498], ["H", 0.0, 0.3333, 0.2498], ["O", 0.9987, 0.5662, 0.7992], ["N", 0.15, 0.5421, 0.6747], ["La", 0.7029, 0.6377, 0.7111], ["N", 0.7583, 0.912, 0.7352], ["La", 0.2826, 0.1204, 0.8622], ["O", 0.441, 0.8302, 0.752], ["O", 0.833, 0.6763, 0.9646], ["O", 0.1509, 0.4016, 0.8095], ["N", 0.9578, 0.691, 0.7255], ["O", 0.413, 0.3825, 0.67], ["N", 0.7198, 0.4213, 0.9057], ["O", 0.681, 0.3327, 0.8054], ["O", 0.7858, 0.5621, 0.6717], ["O", 0.6901, 0.022, 0.8444], ["La", 0.2598, 0.6316, 0.7868], ["N", 0.7795, 0.2499, 0.7315], ["O", 0.7002, 0.6229, 0.7797], ["N", 0.0819, 0.1643, 0.8513], ["La", 0.9167, 0.7972, 0.6485], ["O", 0.8074, 0.6318, 0.6143], ["Hf", 0.0473, 0.388, 0.6413], ["O", 0.3608, 0.1716, 0.6177], ["N", 0.7379, 0.6356, 0.8535], ["La", 0.2223, 0.4138, 0.7102], ["O", 0.0026, 0.0051, 0.618], ["La", 0.5533, 0.4691, 0.8205], ["La", 0.7281, 0.0334, 0.6533], ["O", 0.4623, 0.628, 0.709], ["O", 0.9381, 0.3892, 0.8596], ["O", 0.327, 0.0192, 0.7332], ["La", 0.6399, 0.8863, 0.9366], ["La", 0.5474, 0.1734, 0.7093], ["O", 0.1709, 0.435, 0.9113], ["O", 0.3622, 0.6738, 0.9656], ["La", 0.891, 0.3163, 0.8122], ["La", 0.4927, 0.147, 0.9324], ["Hf", 0.8299, 0.513, 0.9426], ["O", 0.3389, 0.6932, 0.6176], ["O", 0.9894, 0.0067, 0.9659], ["O", 0.1538, 0.9531, 0.6752], ["La", 0.6031, 0.5818, 0.893], ["La", 0.4537, 0.8467, 0.8519], ["O", 0.5096, 0.5063, 0.6154], ["La", 0.952, 0.2686, 0.9337], ["La", 0.194, 0.4068, 0.8602], ["O", 0.4609, 0.7462, 0.9018], ["La", 0.0436, 0.7978, 0.8113], ["O", 0.8074, 0.8555, 0.9095], ["O", 0.1527, 0.3195, 0.9659], ["N", 0.1506, 0.5343, 0.74], ["O", 0.0013, 0.6681, 0.9168], ["La", 0.1105, 0.1617, 0.7989], ["O", 0.9829, 0.4975, 0.6158], ["Hf", 0.5546, 0.8374, 0.718], ["O", 0.7168, 0.1105, 0.9129], ["La", 0.2215, 0.6656, 0.9305], ["N", 0.3002, 0.8595, 0.8141], ["La", 0.4602, 0.6223, 0.6511], ["La", 0.6264, 0.3909, 0.6394], ["N", 0.9893, 0.4804, 0.9605], ["O", 0.9954, 0.2239, 0.6705], ["N", 0.4104, 0.3959, 0.8691], ["O", 0.3431, 0.1763, 0.9658], ["O", 0.0599, 0.863, 0.8621], ["O", 0.2592, 0.1202, 0.9127], ["O", 0.478, 0.6859, 0.8163], ["La", 0.3974, 0.055, 0.7835], ["O", 0.6662, 0.8346, 0.618], ["O", 0.4532, 0.0477, 0.8795], ["O", 0.1364, 0.8253, 0.6161], ["O", 0.8662, 0.1231, 0.7829], ["O", 0.9066, 0.9178, 0.8119], ["La", 0.693, 0.2138, 0.8729], ["O", 0.5224, 0.0131, 0.6177], ["La", 0.0434, 0.906, 0.93], ["La", 0.8073, 0.4902, 0.7628], ["O", 0.1734, 0.8335, 0.9633], ["O", 0.1466, 0.9764, 0.7772], ["O", 0.0816, 0.1837, 0.7357], ["O", 0.5042, 0.4997, 0.9637], ["La", 0.2027, 0.1821, 0.6506], ["O", 0.6681, 0.333, 0.9653], ["O", 0.3515, 0.2126, 0.8117], ["O", 0.5011, 0.9898, 0.9645], ["N", 0.4993, 0.9278, 0.6855], ["La", 0.8986, 0.446, 0.6964], ["O", 0.7022, 0.2603, 0.6686], ["N", 0.1872, 0.3582, 0.6194], ["O", 0.8075, 0.1288, 0.9678], ["Hf", 0.8723, 0.1309, 0.7414], ["La", 0.2123, 0.7378, 0.7162], ["La", 0.0873, 0.959, 0.7277], ["O", 0.8547, 0.1977, 0.617], ["La", 0.9245, 0.6031, 0.8708], ["O", 0.7131, 0.8006, 0.674], ["La", 0.3209, 0.885, 0.6463], ["La", 0.3215, 0.3484, 0.9332], ["O", 0.6278, 0.4069, 0.7271], ["La", 0.6939, 0.8356, 0.7879], ["La", 0.8704, 0.9406, 0.86]]}, "structure_after_r2scan": {"lattice_angstrom": [[9.228, 5.328, 0.0], [-9.228, 5.328, 0.0], [0.0, 0.0, 47.117]], "sites_fractional": [["Si", 0.9991, 0.5011, 0.5813], ["Si", 0.1584, 0.8317, 0.5816], ["Si", 0.9995, 0.0023, 0.5835], ["Si", 0.1729, 0.34, 0.5835], ["Si", 0.3333, 0.6711, 0.5823], ["Si", 0.3365, 0.1656, 0.5827], ["Si", 0.5014, 0.5074, 0.5808], ["Si", 0.6654, 0.8357, 0.5833], ["Si", 0.4998, 0.9989, 0.5832], ["Si", 0.6685, 0.3343, 0.5718], ["Si", 0.8267, 0.6638, 0.5803], ["Si", 0.8414, 0.1746, 0.5827], ["C", 0.1652, 0.6682, 0.5685], ["C", 0.3327, 0.9987, 0.5692], ["C", 0.1696, 0.1689, 0.57], ["C", 0.3347, 0.5046, 0.5683], ["C", 0.5004, 0.8357, 0.5686], ["C", 0.5006, 0.3358, 0.5682], ["C", 0.6659, 0.671, 0.5675], ["C", 0.8338, 0.0035, 0.5697], ["C", 0.668, 0.1662, 0.5688], ["C", 0.8345, 0.5016, 0.5665], ["C", 0.9947, 0.8338, 0.5683], ["C", 0.0042, 0.3371, 0.5682], ["Si", 0.1669, 0.6667, 0.5286], ["Si", 0.3325, 0.9987, 0.5289], ["Si", 0.1666, 0.1665, 0.5293], ["Si", 0.3333, 0.5014, 0.5285], ["Si", 0.4997, 0.8333, 0.5288], ["Si", 0.4989, 0.3337, 0.5273], ["Si", 0.6664, 0.6686, 0.5281], ["Si", 0.8338, 0.0005, 0.5292], ["Si", 0.6669, 0.1649, 0.5276], ["Si", 0.8347, 0.5011, 0.5267], ["Si", 0.9987, 0.834, 0.5285], ["Si", 0.0017, 0.3337, 0.5286], ["C", 0.1667, 0.5, 0.5149], ["C", 0.3333, 0.8333, 0.5149], ["C", 0.1667, 1.0, 0.5149], ["C", 0.3333, 0.3333, 0.5149], ["C", 0.5, 0.6667, 0.5149], ["C", 0.5, 0.1667, 0.5149], ["C", 0.6667, 0.5, 0.5149], ["C", 0.8333, 0.8333, 0.5149], ["C", 0.6667, 1.0, 0.5149], ["C", 0.8333, 0.3333, 0.5149], ["C", 0.0, 0.6667, 0.5149], ["C", 0.0, 0.1667, 0.5149], ["Si", 0.1667, 0.5, 0.4747], ["Si", 0.3333, 0.8333, 0.4747], ["Si", 0.1667, 1.0, 0.4747], ["Si", 0.3333, 0.3333, 0.4747], ["Si", 0.5, 0.6667, 0.4747], ["Si", 0.5, 0.1667, 0.4747], ["Si", 0.6667, 0.5, 0.4747], ["Si", 0.8333, 0.8333, 0.4747], ["Si", 0.6667, 1.0, 0.4747], ["Si", 0.8333, 0.3333, 0.4747], ["Si", 0.0, 0.6667, 0.4747], ["Si", 0.0, 0.1667, 0.4747], ["C", 0.1667, 0.6667, 0.4614], ["C", 0.3333, 0.0, 0.4614], ["C", 0.1667, 0.1667, 0.4614], ["C", 0.3333, 0.5, 0.4614], ["C", 0.5, 0.8333, 0.4614], ["C", 0.5, 0.3333, 0.4614], ["C", 0.6667, 0.6667, 0.4614], ["C", 0.8333, 0.0, 0.4614], ["C", 0.6667, 0.1667, 0.4614], ["C", 0.8333, 0.5, 0.4614], ["C", 0.0, 0.8333, 0.4614], ["C", 0.0, 0.3333, 0.4614], ["Si", 0.1667, 0.6667, 0.4213], ["Si", 0.3333, 0.0, 0.4213], ["Si", 0.1667, 0.1667, 0.4213], ["Si", 0.3333, 0.5, 0.4213], ["Si", 0.5, 0.8333, 0.4213], ["Si", 0.5, 0.3333, 0.4213], ["Si", 0.6667, 0.6667, 0.4213], ["Si", 0.8333, 0.0, 0.4213], ["Si", 0.6667, 0.1667, 0.4213], ["Si", 0.8333, 0.5, 0.4213], ["Si", 0.0, 0.8333, 0.4213], ["Si", 0.0, 0.3333, 0.4213], ["C", 1.0, 0.5, 0.4081], ["C", 0.1667, 0.8333, 0.4081], ["C", 0.0, 0.0, 0.4081], ["C", 0.1667, 0.3333, 0.4081], ["C", 0.3333, 0.6667, 0.4081], ["C", 0.3333, 0.1667, 0.4081], ["C", 0.5, 0.5, 0.4081], ["C", 0.6667, 0.8333, 0.4081], ["C", 0.5, 1.0, 0.4081], ["C", 0.6667, 0.3333, 0.4081], ["C", 0.8333, 0.6667, 0.4081], ["C", 0.8333, 0.1667, 0.4081], ["Si", 1.0, 0.5, 0.3679], ["Si", 0.1667, 0.8333, 0.3679], ["Si", 0.0, 0.0, 0.3679], ["Si", 0.1667, 0.3333, 0.3679], ["Si", 0.3333, 0.6667, 0.3679], ["Si", 0.3333, 0.1667, 0.3679], ["Si", 0.5, 0.5, 0.3679], ["Si", 0.6667, 0.8333, 0.3679], ["Si", 0.5, 1.0, 0.3679], ["Si", 0.6667, 0.3333, 0.3679], ["Si", 0.8333, 0.6667, 0.3679], ["Si", 0.8333, 0.1667, 0.3679], ["C", 0.1667, 0.6667, 0.3545], ["C", 0.3333, 0.0, 0.3545], ["C", 0.1667, 0.1667, 0.3545], ["C", 0.3333, 0.5, 0.3545], ["C", 0.5, 0.8333, 0.3545], ["C", 0.5, 0.3333, 0.3545], ["C", 0.6667, 0.6667, 0.3545], ["C", 0.8333, 0.0, 0.3545], ["C", 0.6667, 0.1667, 0.3545], ["C", 0.8333, 0.5, 0.3545], ["C", 0.0, 0.8333, 0.3545], ["C", 0.0, 0.3333, 0.3545], ["H", 0.1667, 0.6667, 0.3318], ["H", 0.3333, 0.0, 0.3318], ["H", 0.1667, 0.1667, 0.3318], ["H", 0.3333, 0.5, 0.3318], ["H", 0.5, 0.8333, 0.3318], ["H", 0.5, 0.3333, 0.3318], ["H", 0.6667, 0.6667, 0.3318], ["H", 0.8333, 0.0, 0.3318], ["H", 0.6667, 0.1667, 0.3318], ["H", 0.8333, 0.5, 0.3318], ["H", 0.0, 0.8333, 0.3318], ["H", 0.0, 0.3333, 0.3318], ["Si", 0.9972, 0.492, 0.9972], ["Si", 0.1682, 0.8315, 0.9977], ["Si", 1.0, 0.9996, 0.9997], ["Si", 0.1626, 0.3279, 0.0003], ["Si", 0.337, 0.663, 0.9996], ["Si", 0.3343, 0.1666, 1.0], ["Si", 0.4973, 0.4954, 0.998], ["Si", 0.6675, 0.8319, 0.0094], ["Si", 0.4989, 0.999, 0.9995], ["Si", 0.6644, 0.3305, 0.0004], ["Si", 0.8355, 0.669, 0.9996], ["Si", 0.825, 0.1576, 0.0014], ["C", 0.1668, 0.6627, 0.0113], ["C", 0.3325, 0.9975, 0.0127], ["C", 0.1664, 0.1642, 0.0135], ["C", 0.3323, 0.496, 0.0129], ["C", 0.5, 0.8328, 0.0139], ["C", 0.5003, 0.3333, 0.0135], ["C", 0.6653, 0.663, 0.0129], ["C", 0.8345, 0.9974, 0.0153], ["C", 0.663, 0.1642, 0.0139], ["C", 0.8337, 0.4998, 0.0123], ["C", 0.0017, 0.833, 0.0125], ["C", 0.9954, 0.3275, 0.0131], ["Si", 0.1658, 0.6651, 0.0522], ["Si", 0.333, 0.9998, 0.0528], ["Si", 0.1669, 0.166, 0.0532], ["Si", 0.3326, 0.4984, 0.0529], ["Si", 0.499, 0.8336, 0.0544], ["Si", 0.4995, 0.3332, 0.0531], ["Si", 0.6662, 0.6647, 0.0541], ["Si", 0.8347, 0.0005, 0.0549], ["Si", 0.6655, 0.1667, 0.0535], ["Si", 0.8343, 0.5002, 0.0527], ["Si", 0.0013, 0.8334, 0.0528], ["Si", 0.9991, 0.333, 0.053], ["C", 0.1667, 0.5, 0.0667], ["C", 0.3333, 0.8333, 0.0667], ["C", 0.1667, 1.0, 0.0667], ["C", 0.3333, 0.3333, 0.0667], ["C", 0.5, 0.6667, 0.0667], ["C", 0.5, 0.1667, 0.0667], ["C", 0.6667, 0.5, 0.0667], ["C", 0.8333, 0.8333, 0.0667], ["C", 0.6667, 1.0, 0.0667], ["C", 0.8333, 0.3333, 0.0667], ["C", 0.0, 0.6667, 0.0667], ["C", 0.0, 0.1667, 0.0667], ["Si", 0.1667, 0.5, 0.1069], ["Si", 0.3333, 0.8333, 0.1069], ["Si", 0.1667, 1.0, 0.1069], ["Si", 0.3333, 0.3333, 0.1069], ["Si", 0.5, 0.6667, 0.1069], ["Si", 0.5, 0.1667, 0.1069], ["Si", 0.6667, 0.5, 0.1069], ["Si", 0.8333, 0.8333, 0.1069], ["Si", 0.6667, 1.0, 0.1069], ["Si", 0.8333, 0.3333, 0.1069], ["Si", 0.0, 0.6667, 0.1069], ["Si", 0.0, 0.1667, 0.1069], ["C", 0.1667, 0.6667, 0.1203], ["C", 0.3333, 0.0, 0.1203], ["C", 0.1667, 0.1667, 0.1203], ["C", 0.3333, 0.5, 0.1203], ["C", 0.5, 0.8333, 0.1203], ["C", 0.5, 0.3333, 0.1203], ["C", 0.6667, 0.6667, 0.1203], ["C", 0.8333, 0.0, 0.1203], ["C", 0.6667, 0.1667, 0.1203], ["C", 0.8333, 0.5, 0.1203], ["C", 0.0, 0.8333, 0.1203], ["C", 0.0, 0.3333, 0.1203], ["Si", 0.1667, 0.6667, 0.1603], ["Si", 0.3333, 0.0, 0.1603], ["Si", 0.1667, 0.1667, 0.1603], ["Si", 0.3333, 0.5, 0.1603], ["Si", 0.5, 0.8333, 0.1603], ["Si", 0.5, 0.3333, 0.1603], ["Si", 0.6667, 0.6667, 0.1603], ["Si", 0.8333, 0.0, 0.1603], ["Si", 0.6667, 0.1667, 0.1603], ["Si", 0.8333, 0.5, 0.1603], ["Si", 0.0, 0.8333, 0.1603], ["Si", 0.0, 0.3333, 0.1603], ["C", 1.0, 0.5, 0.1736], ["C", 0.1667, 0.8333, 0.1736], ["C", 0.0, 0.0, 0.1736], ["C", 0.1667, 0.3333, 0.1736], ["C", 0.3333, 0.6667, 0.1736], ["C", 0.3333, 0.1667, 0.1736], ["C", 0.5, 0.5, 0.1736], ["C", 0.6667, 0.8333, 0.1736], ["C", 0.5, 1.0, 0.1736], ["C", 0.6667, 0.3333, 0.1736], ["C", 0.8333, 0.6667, 0.1736], ["C", 0.8333, 0.1667, 0.1736], ["Si", 1.0, 0.5, 0.2138], ["Si", 0.1667, 0.8333, 0.2138], ["Si", 0.0, 0.0, 0.2138], ["Si", 0.1667, 0.3333, 0.2138], ["Si", 0.3333, 0.6667, 0.2138], ["Si", 0.3333, 0.1667, 0.2138], ["Si", 0.5, 0.5, 0.2138], ["Si", 0.6667, 0.8333, 0.2138], ["Si", 0.5, 1.0, 0.2138], ["Si", 0.6667, 0.3333, 0.2138], ["Si", 0.8333, 0.6667, 0.2138], ["Si", 0.8333, 0.1667, 0.2138], ["C", 0.1667, 0.6667, 0.2271], ["C", 0.3333, 0.0, 0.2271], ["C", 0.1667, 0.1667, 0.2271], ["C", 0.3333, 0.5, 0.2271], ["C", 0.5, 0.8333, 0.2271], ["C", 0.5, 0.3333, 0.2271], ["C", 0.6667, 0.6667, 0.2271], ["C", 0.8333, 0.0, 0.2271], ["C", 0.6667, 0.1667, 0.2271], ["C", 0.8333, 0.5, 0.2271], ["C", 0.0, 0.8333, 0.2271], ["C", 0.0, 0.3333, 0.2271], ["H", 0.1667, 0.6667, 0.2498], ["H", 0.3333, 0.0, 0.2498], ["H", 0.1667, 0.1667, 0.2498], ["H", 0.3333, 0.5, 0.2498], ["H", 0.5, 0.8333, 0.2498], ["H", 0.5, 0.3333, 0.2498], ["H", 0.6667, 0.6667, 0.2498], ["H", 0.8333, 0.0, 0.2498], ["H", 0.6667, 0.1667, 0.2498], ["H", 0.8333, 0.5, 0.2498], ["H", 0.0, 0.8333, 0.2498], ["H", 0.0, 0.3333, 0.2498], ["O", 0.995, 0.5642, 0.8016], ["N", 0.1575, 0.5539, 0.6738], ["La", 0.6962, 0.6274, 0.7107], ["N", 0.7356, 0.8837, 0.7371], ["La", 0.2735, 0.1134, 0.8633], ["O", 0.4109, 0.8037, 0.7515], ["O", 0.8293, 0.673, 0.9646], ["O", 0.1384, 0.3898, 0.8079], ["N", 0.9505, 0.7, 0.7273], ["O", 0.4324, 0.3713, 0.6691], ["N", 0.7146, 0.41, 0.9063], ["O", 0.6721, 0.3247, 0.8038], ["O", 0.7868, 0.5532, 0.6713], ["O", 0.6782, 0.0127, 0.8432], ["La", 0.2448, 0.6223, 0.7872], ["N", 0.742, 0.1843, 0.7231], ["O", 0.6889, 0.6096, 0.7801], ["N", 0.0718, 0.1601, 0.8515], ["La", 0.9187, 0.7905, 0.649], ["O", 0.8049, 0.6298, 0.6139], ["Hf", 0.0515, 0.3948, 0.6415], ["O", 0.3629, 0.1765, 0.617], ["N", 0.7306, 0.6154, 0.8528], ["La", 0.1987, 0.4055, 0.7104], ["O", 0.0012, 0.0021, 0.6184], ["La", 0.5478, 0.454, 0.8188], ["La", 0.7199, 0.0294, 0.6531], ["O", 0.4522, 0.6172, 0.7088], ["O", 0.9309, 0.3807, 0.8591], ["O", 0.3263, 0.0212, 0.7343], ["La", 0.6261, 0.8762, 0.9356], ["La", 0.5229, 0.1541, 0.7051], ["O", 0.1617, 0.429, 0.9108], ["O", 0.3684, 0.6779, 0.9656], ["La", 0.8787, 0.3055, 0.8117], ["La", 0.4872, 0.1419, 0.9322], ["Hf", 0.8249, 0.5073, 0.9428], ["O", 0.3342, 0.6814, 0.617], ["O", 0.9844, 0.0029, 0.9656], ["O", 0.1552, 0.9506, 0.6751], ["La", 0.6009, 0.5678, 0.8921], ["La", 0.4441, 0.84, 0.852], ["O", 0.5064, 0.5054, 0.615], ["La", 0.9475, 0.259, 0.9343], ["La", 0.1878, 0.4014, 0.8594], ["O", 0.4442, 0.7502, 0.9029], ["La", 0.0416, 0.7977, 0.8131], ["O", 0.7934, 0.8406, 0.9097], ["O", 0.153, 0.3207, 0.9658], ["N", 0.1021, 0.5088, 0.7391], ["O", 0.9943, 0.6599, 0.9169], ["La", 0.0979, 0.1521, 0.7986], ["O", 0.9798, 0.4954, 0.6154], ["Hf", 0.5381, 0.8257, 0.7188], ["O", 0.716, 0.0976, 0.9121], ["La", 0.2133, 0.6569, 0.9314], ["N", 0.2929, 0.8523, 0.8152], ["La", 0.4641, 0.6227, 0.6512], ["La", 0.6212, 0.3885, 0.6389], ["N", 0.9845, 0.4744, 0.9605], ["O", 0.0041, 0.2386, 0.6717], ["N", 0.3962, 0.3828, 0.8729], ["O", 0.3441, 0.1766, 0.9657], ["O", 0.0502, 0.8628, 0.8649], ["O", 0.2461, 0.1102, 0.9135], ["O", 0.4601, 0.673, 0.8169], ["La", 0.3922, 0.051, 0.7837], ["O", 0.6598, 0.8325, 0.6179], ["O", 0.4495, 0.0476, 0.8804], ["O", 0.1372, 0.8268, 0.6157], ["O", 0.846, 0.1109, 0.7826], ["O", 0.8978, 0.9116, 0.8127], ["La", 0.6896, 0.206, 0.8729], ["O", 0.5109, 0.0038, 0.6179], ["La", 0.0325, 0.8953, 0.9295], ["La", 0.8235, 0.5069, 0.763], ["O", 0.1695, 0.8313, 0.9631], ["O", 0.1413, 0.9701, 0.778], ["O", 0.0661, 0.1693, 0.7363], ["O", 0.5025, 0.4986, 0.9635], ["La", 0.2038, 0.1796, 0.6498], ["O", 0.6653, 0.329, 0.9655], ["O", 0.3422, 0.2078, 0.8124], ["O", 0.4985, 0.9884, 0.9648], ["N", 0.4879, 0.9105, 0.6844], ["La", 0.8695, 0.4116, 0.697], ["O", 0.6907, 0.2472, 0.665], ["N", 0.1846, 0.3548, 0.6197], ["O", 0.7989, 0.118, 0.9682], ["Hf", 0.8512, 0.1015, 0.741], ["La", 0.1869, 0.7205, 0.7156], ["La", 0.0862, 0.9581, 0.7279], ["O", 0.8516, 0.1947, 0.6171], ["La", 0.9216, 0.5954, 0.8702], ["O", 0.7153, 0.7924, 0.6731], ["La", 0.3066, 0.8547, 0.6473], ["La", 0.317, 0.3444, 0.9321], ["O", 0.6616, 0.3991, 0.7246], ["La", 0.6809, 0.8224, 0.7894], ["La", 0.8637, 0.9385, 0.8607]]}, "definitions": "The barrier for holes is the channel's valence edge less the insulator's, and that for electrons is the insulator's conduction edge less the channel's. By our own rule, the glass's valence edge passes over one filled level for every 20 anions, which in oxides usually puts it 0.2 to 0.7 eV under the highest, and with nitrogen can put it further. Its conduction edge passes over up to as many empty levels that are spread over fewer than ten atoms.", "run_times": ["r²SCAN and HSE06 on the channel's crystal (8 atoms): 8 s on 16 vCPUs (Intel Xeon).", "melt, quench and vibrations of the glass with PET-MAD, 6 runs (94 atoms): 772 to 1,903 s each on 4 vCPUs (AMD EPYC, Intel Xeon).", "r²SCAN relaxation of the glass in the DFT code, 6 runs (94 atoms): 177 to 720 s each on 16 vCPUs (AMD EPYC, Intel Xeon).", "levels of the glass in the DFT code, once with HSE06 and twice with dielectric-dependent PBE0, 6 runs (94 atoms): 353 to 561 s each on 16 vCPUs (AMD EPYC, Intel Xeon).", "melt and quench of the insulator on the channel with PET-MAD, 10 runs (268 atoms): 958 to 1,598 s each on 16 vCPUs (AMD EPYC, Intel Xeon).", "r²SCAN relaxation of the stack in the DFT code, 10 runs (364 atoms): 292 to 1,184 s each on 16 vCPUs (AMD EPYC, Intel Xeon)."]}